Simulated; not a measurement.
{"formula": "Zn2TeSe", "space_group": "I-42d", "property": "point defect", "of": {"defect": "F on Te's site"}, "method": {"name": "r²SCAN+rVV10 supercell at one k-point, searched from several starting structures in PBEsol, corrected for its size, and set against HSE06's band edges", "program": "VASP 6.6.1, with our DFT code for the band edges and the permittivity, and pydefect 0.10.1 for the correction", "known_error": "Twenty donors' levels were 0.15 eV from measured ones on average, but the seven deeper than 0.1 eV were 0.4 off and the worst 1.4; formation energies were 0.5 eV off for Schottky and Frenkel pairs, nearly all in halides, and a like calculation of neutral oxygen vacancies was 0.8 eV off."}, "notes": ["Charges from +1 to −3 were calculated, in a supercell of 48 atoms whose images lie 11.0 Å apart. There, at one mean-value k-point, away from Γ, VASP relaxed 19 defect structures with PBEsol, and then, with r²SCAN+rVV10, the best at each charge that the defect held. A relaxation stops, often at its first step in the second functional, once it is predicted to gain under 4 meV more in the first or 8 meV in the second, and that gain is counted. One that runs out of steps may have up to 50 meV left. The size correction (after Kumagai and Oba) uses a static permittivity of 10.0.", "F₂ is taken as no richer than at 1000 K and 1 bar, and all else is at 0 K.", "The remaining notes are on the crystal's structure and ground state.", "The gap in r²SCAN+rVV10 is typically 20 to 30% too narrow, by our tests.", "With spin–orbit coupling a gap in r²SCAN+rVV10 is usually too narrow, so it needn't be nearer the real one than the gap without."], "caution": "Some of these results are doubtful; see the notes after them.", "structure": {"cell": {"a": 5.861, "c": 11.712}, "sites": [["Zn", "8d", 0.274, 0.25, 0.125], ["Te", "4a", 0, 0, 0], ["Se", "4b", 0, 0, 0.5]], "relaxed_in": "r²SCAN+rVV10", "starting_structure": "a calculated one from the Alexandria database"}, "values": {"host_band_gap_eV": 2.28, "stable_charges": [1, -1], "transition_levels": [{"charges": "+1/-1", "above_valence_band_eV": 1.45, "below_conduction_band_eV": 0.84}], "formation_energy_with_fermi_level_at_valence_band_top_eV": {"+1": 0.42, "0": 2.39, "-1": 3.31, "-2": 5.98, "-3": 8.74}, "formation_energy_with_fermi_level_in_mid_gap_eV": 1.56, "growth_for_these_energies": {"favours_the_defect": "most", "chemical_potentials_from_elements_at_0_K_eV": {"F": -3.93, "Te": -1.07}, "in_equilibrium_with": ["the phases into which the crystal would decompose, in its place", "elemental Zn", "solid ZnTe from the Materials Project", "solid ZnF₂ from the Materials Project"]}}, "ground_state": {"method": "r²SCAN+rVV10", "program": "our DFT code", "energy_above_hull_meV_per_atom": 14, "magnetic_order": "none"}, "notes_on_the_results": {"notes": ["Aligned by the mean electrostatic potential, HSE06's valence-band top lies 0.28 eV below r²SCAN+rVV10's, and its conduction-band bottom 0.24 eV above r²SCAN+rVV10's, whose gap is 1.77 eV with the supercell's settings. These values leave out spin–orbit coupling, which narrows the ground state's gap by 0.19 eV. Unless it is said below, a deep level stays put while those edges move, so its depth changes by that edge's shift.", "The level (+1/−1) takes more than one electron at once (negative U), and there the charge 0 lies 0.52 eV higher.", "At a charge of +1, it has 2 Zn at 2.01 Å, where Te had 4 Zn at 2.62 Å (of which 2 Zn are now 3.57 to 3.72 Å away), and lies 0.8 Å off the site. At a charge of −1, it has 2 Zn at 1.99 to 2.02 Å, where Te had 4 Zn at 2.62 Å (of which 2 Zn are now 2.93 to 3.18 Å away), and lies 1.2 Å off the site, and one Zn atom has moved 1.3 Å off its site.", "These energies put the crystal 14 meV per atom above its competing phases of other formulas, which is within the functional's error, so it is taken as level with them, which narrows the chemical potentials' range or fixes them.", "The size correction reaches 2.2 eV, so the energy at a charge of −3 is less sure. Only the nearest neighbours are listed, so longer bonds may be left out.", "The remaining notes are on the crystal's structure and ground state.", "An estimate puts this formula's other structure higher. It rests on a stored DFT result in our DFT code's r²SCAN, shifted by a fit to the scale of our DFT code's r²SCAN+rVV10. Only the shift depends on a structure that a learned potential relaxed."]}, "run_times": {"this_property": ["Our DFT code, r²SCAN single point, 2 runs (8 atoms): 8 s (75 k-points) and 12 s (200 k-points) on 4 vCPUs (AMD EPYC).", "Our DFT code, r²SCAN single point with band energies, 3 runs (8 atoms): from 9 s (75 k-points, bands at 13 k-points) to 35 s (75 k-points, bands at 49 k-points) on 4 vCPUs, summing to 61 s.", "Our DFT code, HSE06 single point with band energies (8 atoms, 75 k-points, bands at 1 k-point): 37 s on 16 vCPUs (AMD EPYC).", "Our DFT code, r²SCAN DFPT Γ-point phonons, permittivity and Born charges with their ground state (8 atoms, 75 k-points, 7×7×7 k-mesh for the density and further k-points of its own for the field's response): 44 s on 16 vCPUs (AMD EPYC).", "pydefect, finite-size charge corrections, 21 runs: 2 to 4 s each on 4 vCPUs, summing to 48 s.", "Its runs, timed or not, include those on the perfect crystal, and any on an element, but not those behind its hull of competing phases."]}}